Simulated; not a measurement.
{"formula": "BiNiIrO6", "space_group": "P4_2nm", "property": "magnetic ordering temperature, exchange couplings and magnons", "method": {"name": "r²SCAN linear response, with a classical Monte Carlo", "program": "The DFT code and UppASD 6.0.2"}, "notes": ["The spins are turned slightly, with all the electrons free to relax, and the energy is mapped on E = −Σ J e·e over pairs of unit vectors, so a positive J favours parallel spins.", "The magnons are from linear spin-wave theory without anisotropy.", "The response leaves out the U with which the crystal was relaxed.", "The Curie–Weiss temperature is much rougher than an ordering temperature, and can have the wrong sign where couplings compete.", "A coupling's neighbours are the number of such pairs that an atom of its first site has, on average.", "An element's sites are numbered as they come in the structure.", "The values leave out spin–orbit coupling.", "The remaining notes are on the crystal's structure and ground state.", "The magnetic orders were compared without spin–orbit coupling, which is strong on Ir, and can change which is lowest.", "r²SCAN+U can choose the wrong magnetic order, or give one to a crystal that really has none."], "caution": "The crystal's structure or ground state is in some doubt; see the notes after the results.", "values": {"neel_temperature_K": 125, "mean_field_temperature_K": 171, "curie_weiss_temperature_K": 31, "model_keeps_the_order": true, "magnon_bandwidth_meV": 89, "fastest_magnon_speed_km_per_s": 13, "slowest_magnon_speed_km_per_s": 10, "mean_spins_with_what_they_induce_μB": {"Ni": 1.96, "Ir": 1.71}, "chief_couplings": [{"pair": "Ni–Ir", "distance_Å": 3.22, "neighbours": 1, "spins": "parallel", "J_meV": 9.1}, {"pair": "Ni–Ir", "distance_Å": 3.66, "neighbours": 2, "spins": "parallel", "J_meV": 10.6}, {"pair": "Ni–Ir", "distance_Å": 3.66, "neighbours": 2, "spins": "opposed", "J_meV": 0.7}, {"pair": "Ni–Ir", "distance_Å": 5.68, "neighbours": 4, "spins": "opposed", "J_meV": -0.9}, {"pair": "Ni–Ni", "distance_Å": 4.68, "neighbours": 4, "spins": "opposed", "J_meV": -2.7}, {"pair": "Ni–Ni", "distance_Å": 6.62, "neighbours": 2, "spins": "parallel", "J_meV": -1.7}, {"pair": "Ni–Ni", "distance_Å": 6.62, "neighbours": 2, "spins": "parallel", "J_meV": 0.5}, {"pair": "Ir–Ir", "distance_Å": 4.68, "neighbours": 4, "spins": "opposed", "J_meV": -1.5}, {"pair": "Ir–Ir", "distance_Å": 5.82, "neighbours": 4, "spins": "opposed", "J_meV": -3.0}, {"pair": "Ir–Ir", "distance_Å": 5.82, "neighbours": 4, "spins": "parallel", "J_meV": 0.3}]}, "structure": {"cell": {"a": 4.68, "c": 9.576}, "sites": [["Bi", "2a", 0, 0, 0], ["Ni", "2a", 0, 0, 0.3307], ["Ir", "2a", 0, 0, 0.6668], ["O", "4c", 0.18, 0.18, 0.503], ["O", "4c", 0.1938, 0.1938, 0.8176], ["O", "4c", 0.2079, 0.2079, 0.171]], "relaxed_in": "r²SCAN+U (U = 2.4 eV on Ni)", "starting_structure": "a calculated one from the Alexandria database"}, "ground_state": {"method": "r²SCAN+U", "program": "dft", "energy_above_hull_meV_per_atom": 9, "magnetic_order": "antiferromagnetic"}, "notes_on_the_results": {"notes": ["In this calculation it is an insulator, with a gap of 0.29 eV. That is judged on a k-mesh, between whose points so narrow a gap may close. The moments on O1 (0.11 μB) and O2 (0.16 μB) count as induced, and not as spins. Induced moments are by Hirshfeld's partitioning.", "All of one atom's couplings add up to: Ni +38.5, Ir +49.0 meV. In such a sum each counts as positive where it favours this order. The model fades them out between 7 and 14 Å, and each sum is of the faded ones, though the chief couplings are given whole. In the model, parallel spins lie 18 meV per spin above this order, with the structure held.", "In the model this order is stable against every small turn, so no spiral, canting or other order lies lower.", "The response is on a k-mesh of 75 points, with a smearing of 0.05 eV.", "Moments on 4d and 5d elements, here Ir, often shrink when they're turned far, which this model leaves out.", "With the same couplings, quantum spins that all had one S would have mean-field and Curie–Weiss temperatures (S + 1)/S times as large as these classical ones. But the model's moments differ in size, and if the real spins do too, no such factor holds.", "For Cr, Mn, Fe and Ni, r²SCAN's couplings are usually too strong (judging by Alaei et al., arXiv:2504.15764). Classical spins order too low, which partly hides that in the temperature.", "The remaining notes are on the crystal's structure and ground state.", "The gap with spin–orbit coupling isn't given, since it didn't pass our checks.", "The crystal has moments on Ir, which has no U, and in our tests on such compounds the gap in r²SCAN+U was typically a third of HSE06's."]}, "run_times": {"this_property": ["r²SCAN single point (36 atoms, 32 k-points, spin-polarised, light settings): 87 s on 4 vCPUs (AMD EPYC).", "r²SCAN single point with exchange couplings (36 atoms, 75 k-points, spin-polarised): 18 min on 16 vCPUs (Intel Xeon).", "UppASD, classical Heisenberg Monte Carlo temperature scan with the model's ground state and spin waves (8 spins and 836 couplings per cell, supercells of some thousands of spins): 2.4 min on 2 vCPUs (AMD EPYC).", "Together these used 4.9 vCPU-hours."]}}